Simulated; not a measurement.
{"formula": "Ag2ZnSnS4", "space_group": "I-42m", "property": "point defect", "of": {"defect": "Sb on Sn's site"}, "method": {"name": "HSE06 supercell at one k-point, with the atoms held where r²SCAN left them after a search in PBEsol, and corrected for its size", "program": "VASP 6.6.1, with our DFT code for the band gap and the permittivities, and pydefect 0.10.1 for the correction", "known_error": "Twenty donors' levels were 0.13 eV from measured ones on average, but the eight deeper than 0.1 eV were 0.3 off and the worst 1.2."}, "notes": ["Charges from +1 to −1 were calculated, in a supercell of 48 atoms whose images lie 10.6 Å apart. There, at one mean-value k-point, away from Γ, VASP relaxed eight defect structures with PBEsol, and then, with r²SCAN, the best at each charge that the defect held. A relaxation stops, often at its first step in the second functional, once it is predicted to gain under 4 meV more in the first or 8 meV in the second, and that gain is counted. One that runs out of steps may have up to 50 meV left. The size correction (after Kumagai and Oba) uses a static permittivity of 8.8 to 10.3 by axis.", "Only the nearest neighbours are listed, so longer bonds may be left out.", "The remaining notes are on the crystal's structure and ground state.", "A real form can lie above another if it is made at high pressure or temperature. DFT can also misrank two forms, as r²SCAN puts rutile above anatase, and hcp Co above bcc.", "r²SCAN puts Cu's and Ag's filled d levels too high, so such a compound's gap is typically 0.6 to 1.1 eV too narrow, and can close."], "caution": "The crystal's structure or ground state is in some doubt; see the notes after the results.", "structure": {"cell": {"a": 5.482, "c": 12.202}, "sites": [["Ag", "4d", 0, 0.5, 0.25], ["Zn", "2a", 0, 0, 0], ["Sn", "2b", 0, 0, 0.5], ["S", "8i", 0.2442, 0.2442, 0.1145]], "relaxed_in": "r²SCAN", "starting_structure": "a calculated one from the Materials Project"}, "values": {"host_band_gap_eV": 1.34, "stable_charges": [1, 0], "transition_levels": [{"charges": "+1/0", "above_valence_band_eV": 0.98, "below_conduction_band_eV": 0.36}]}, "ground_state": {"method": "r²SCAN", "program": "our DFT code", "energy_above_hull_meV_per_atom": 20, "magnetic_order": "none"}, "notes_on_the_results": {"notes": ["VASP then ran HSE06 on three of the defect's structures and on the perfect cell, with the atoms held. Those are the states that were stable in r²SCAN or might become so, and the hybrid hasn't tested any other charge. The valence-band top is the perfect cell's highest level, moved by r²SCAN's step from its k-point to the true top, and the gap of 1.3 eV is HSE06's by our DFT code. These values leave out spin–orbit coupling, which narrows the ground state's gap by 0.02 eV.", "As the Fermi level rises through the gap, the defect's charge goes from +1 to 0. (+1/0) lies 0.98 eV above the valence-band top and 0.36 eV below the conduction-band bottom. No negative state was found to be stable in the gap (though the crossing (0/−1) lies only 0.02 eV inside the conduction band).", "Counting from the valence-band top, the study from r²SCAN's energies, in the same gap, has (+1/0) at 0.79 eV; (0/−1) at 1.21 eV.", "At a charge of +1, it has 4 S at 2.40 Å, where Sn had 4 S at 2.43 Å. At a charge of 0, with one unpaired electron and 86% of the atoms' spin on four S and one Sb, it has 4 S at 2.51 Å, where Sn had 4 S at 2.43 Å.", "The remaining notes are on the crystal's structure and ground state.", "The crystal lies 20 meV per atom above another structure of this formula, one from Alexandria in space group I-4."]}, "run_times": {"this_property": ["Our DFT code, HSE06 single point with band energies (8 atoms, 75 k-points, bands at 1 k-point): 33 s on 16 vCPUs (AMD EPYC).", "Our DFT code, r²SCAN single point with band energies (8 atoms, 147 k-points, bands at 4 k-points): 6 s on 4 vCPUs (AMD EPYC).", "Our DFT code, r²SCAN DFPT Γ-point phonons, permittivity and Born charges with their ground state (8 atoms, 200 k-points, 600-point k-mesh for the density and further k-points of its own for the field's response): 5.3 min on 4 vCPUs (Intel Xeon 6975P-C).", "pydefect, finite-size charge corrections, 16 runs: 2 to 4 s each on 4 vCPUs (AMD EPYC), summing to 36 s.", "Its runs, timed or not, include those on the perfect crystal, and the semilocal search for the defect's structures."]}}